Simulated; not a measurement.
{"formula": "C30H28S2", "space_group": "P-1", "property": "effective masses", "method": {"name": "r²SCAN+rVV10 without spin–orbit coupling or phonons, as the bare bands' conductivity masses, averaged over each edge's carriers at 300 K", "program": "The DFT code and BoltzTraP2 26.3.1", "known_error": "We have no test on crystals of molecules or on bands as narrow as its electrons', whose masses depend strongly on the functional, and whose real carriers often hop as small polarons."}, "notes": ["A carrier's mass is the harmonic mean over directions.", "The distance to the next band is the least at one k-point, among the states within 0.1 eV of the edge.", "A density-of-states mass gives the effective density of states at 300 K, and can lie under the conductivity mass where a band isn't parabolic.", "Values are capped at 50 mₑ. A heavier mass is only rough, and the interpolation's noise can make it far too light.", "Coordinates of k are in the reciprocal axes of the conventional cell.", "The remaining notes are on the crystal's structure and ground state.", "In a crystal of molecules, the gap in r²SCAN+rVV10 was typically 35 to 45% narrower than by G₀W₀ in our tests."], "structure": {"cell": {"a": 5.959, "b": 8.033, "c": 12.714, "alpha": 87.51, "beta": 77.7, "gamma": 74.62}, "sites": [["C", "2i", 0.0405, 0.275, 0.2799], ["C", "2i", 0.0625, 0.803, 0.7871], ["C", "2i", 0.0621, 0.0411, 0.1614], ["C", "2i", 0.0852, 0.5682, 0.6648], ["C", "2i", 0.1923, 0.4329, 0.6172], ["C", "2i", 0.2732, 0.1927, 0.2911], ["C", "2i", 0.292, 0.9558, 0.1742], ["C", "2i", 0.3082, 0.271, 0.5701], ["C", "2i", 0.3118, 0.2613, 0.8943], ["C", "2i", 0.3332, 0.6442, 0.2033], ["C", "2i", 0.3523, 0.7576, 0.016], ["C", "2i", 0.3946, 0.0362, 0.2396], ["C", "2i", 0.402, 0.9646, 0.5111], ["C", "2i", 0.4169, 0.7768, 0.1245], ["C", "2i", 0.4538, 0.7916, 0.478], ["H", "2i", 0.0243, 0.0158, 0.8888], ["H", "2i", 0.1408, 0.6648, 0.2161], ["H", "2i", 0.1655, 0.7601, 0.0242], ["H", "2i", 0.2412, 0.7408, 0.7978], ["H", "2i", 0.2309, 0.3904, 0.93], ["H", "2i", 0.2465, 0.1691, 0.9502], ["H", "2i", 0.2498, 0.2593, 0.8196], ["H", "2i", 0.3285, 0.7135, 0.4883], ["H", "2i", 0.3562, 0.2521, 0.3418], ["H", "2i", 0.3793, 0.6531, 0.2812], ["H", "2i", 0.3924, 0.8586, 0.9606], ["H", "2i", 0.4173, 0.513, 0.1715], ["H", "2i", 0.4582, 0.6338, 0.979], ["H", "2i", 0.4274, 0.0237, 0.7481], ["S", "2i", 0.1494, 0.1142, 0.5736]], "relaxed_in": "r²SCAN+rVV10", "starting_structure": "a measured one from the Crystallography Open Database"}, "values": {"electron_mass_mₑ": 8.6, "electron_masses_by_direction_mₑ": {"at 6° from b": 3.6, "at 8° from the normal to the bc plane": 15, "at 6° from the normal to the ab plane": "over 50"}, "electron_density_of_states_mass_mₑ": 7.7, "effective_density_of_conduction_states_at_300_K_per_cm3": 5.3e+20, "conduction_bottom_at": "zone-boundary point k = (0.5, 0, 0)", "distance_to_the_next_conduction_band_eV": 0.65, "hole_mass_mₑ": 2.9, "hole_masses_by_direction_mₑ": {"at 17° from the normal to the ac plane": 1.1, "at 17° from a": 8.5, "normal to the ab plane": "over 50"}, "hole_density_of_states_mass_mₑ": 4.4, "effective_density_of_valence_states_at_300_K_per_cm3": 2.3e+20, "valence_top_at": "zone-boundary point k = (0, 0.5, 0)", "distance_to_the_next_valence_band_eV": 0.75}, "ground_state": {"method": "r²SCAN+rVV10", "program": "dft", "energy_above_hull_meV_per_atom": 182, "magnetic_order": "none"}, "notes_on_the_results": {"notes": ["Electrons, whose edge lies at the zone-boundary point k = (0.5, 0, 0): 3.65 mₑ at 6° from b, 15.0 at 8° from the normal to the bc plane and 120 at 6° from the normal to the ab plane, with a harmonic mean of 8.60. Their density-of-states mass, with all bands and valleys, is 7.69 mₑ. At the edge's own wavevector, the next band lies 0.70 eV higher. Among the states within 0.1 eV of the edge, that vertical distance falls to about 0.65 eV.", "Holes, whose edge lies at the zone-boundary point k = (0, 0.5, 0): 1.11 mₑ at 17° from the normal to the ac plane, 8.54 at 17° from a and 510 normal to the ab plane, with a harmonic mean of 2.95. Their density-of-states mass, with all bands and valleys, is 4.43 mₑ. At the edge's own wavevector, the next band lies 0.85 eV lower. Among the states within 0.1 eV of the edge, that vertical distance falls to about 0.75 eV."]}, "run_times": {"this_property": ["r²SCAN+rVV10 single point with band energies, 6 runs (60 atoms, 18 k-points): from 9 s (bands at 1 k-point) to 50 s (bands at 320 k-points) on 16 vCPUs, summing to 2.7 min.", "BoltzTraP2, band interpolation and Boltzmann transport (60 atoms, 2 bands, 527 irreducible k-points): 5 s on 4 vCPUs (Intel Xeon).", "Together these used 44 vCPU-minutes."]}}